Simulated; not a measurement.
{"formula": "SrSbS2F", "space_group": "P-1", "property": "point defect", "of": {"defect": "interstitial H"}, "method": {"name": "HSE06 supercell at one k-point, with the atoms held where r²SCAN+rVV10 left them after a search in PBEsol, and corrected for its size", "program": "VASP 6.6.1, with our DFT code for the band gap and the permittivities, and pydefect 0.10.1 for the correction", "known_error": "Hydrogen's levels were 0.09 eV from measured ones on average in eight semiconductors."}, "notes": ["Charges from +1 to −1 were calculated, in a supercell of 80 atoms whose images lie 11.7 Å apart. There, at one mean-value k-point, away from Γ, VASP relaxed 13 defect structures with PBEsol, and then, with r²SCAN+rVV10, the best at each charge that the defect held. A relaxation stops, often at its first step in the second functional, once it is predicted to gain under 4 meV more in the first or 8 meV in the second, and that gain is counted. One that runs out of steps may have up to 50 meV left. The size correction (after Kumagai and Oba) uses a static permittivity of 10.0 to 14.3 by axis.", "Only its likeliest places were calculated, so a lower one may have been missed. Only the nearest neighbours are listed, so longer bonds may be left out.", "The remaining notes are on the crystal's structure and ground state.", "The gap in r²SCAN+rVV10 is typically 20 to 30% too narrow, by our tests."], "caution": "Some of these results are doubtful; see the notes after them.", "structure": {"cell": {"a": 5.785, "b": 5.857, "c": 13.34, "alpha": 85.58, "beta": 86.12, "gamma": 89.84}, "sites": [["Sr", "2i", 0.2318, 0.4792, 0.106], ["Sr", "2i", 0.2682, 0.0162, 0.8939], ["Sb", "2i", 0.2295, 0.9635, 0.3688], ["Sb", "2i", 0.2735, 0.5975, 0.6318], ["S", "2i", 0.1599, 0.3813, 0.3772], ["S", "2i", 0.2186, 0.9615, 0.1909], ["S", "2i", 0.2809, 0.5278, 0.8093], ["S", "2i", 0.335, 0.0203, 0.6291], ["F", "2i", 0.0001, 0.2489, 0.9993], ["F", "2i", 0.5, 0.2516, 0.9992]], "relaxed_in": "r²SCAN+rVV10", "starting_structure": "a calculated one from the Open Quantum Materials Database"}, "values": {"host_band_gap_eV": 2.06, "stable_charges": null, "transition_levels": [{"charges": "+1/-1", "above_valence_band_eV": null, "below_conduction_band_eV": null}]}, "ground_state": {"method": "r²SCAN+rVV10", "program": "our DFT code", "energy_above_hull_meV_per_atom": 0, "magnetic_order": "none"}, "notes_on_the_results": {"notes": ["VASP then ran HSE06 on two of the defect's structures and on the perfect cell, with the atoms held. Those are the states that were stable in r²SCAN or might become so, and the hybrid hasn't tested any other charge. The valence-band top is the perfect cell's highest level, moved by r²SCAN's step from its k-point to the true top, and the gap of 2.1 eV is HSE06's by our DFT code. These values leave out spin–orbit coupling, which hardly changes the ground state's gap.", "As the Fermi level rises through the gap, the defect's charge seems to go from +1 to −1. (+1/−1) isn't settled: at a charge of 0, the search for a trapped electron found only one that has at most a quarter of its orbital on any one atom, and whose depth this method can't give. Whatever that state's energy, the charges +1 and −1 cross 1.89 eV above the valence-band top and 0.16 eV below the conduction-band bottom, so the donor level is at least that deep. The charge of −1 may not be stable at all, since the state at a charge of 0 may lie lower.", "Counting from the valence-band top, the study from r²SCAN+rVV10's energies, in the same gap, has (+1/−1) unsettled at 1.85 eV.", "At a charge of +1, it has 1 S at 1.37 Å. At a charge of −1, it has 1 Sb at 1.77 Å and 1 S at 2.08 Å.", "At a charge of −1, HSE06 leaves a force of 0.7 eV/Å, net of any in the perfect cell, on an atom, so that state might gain up to some tenths of an eV by relaxing."]}, "run_times": {"this_property": ["Our DFT code, r²SCAN single point (20 atoms, 24 k-points): 19 s on 4 vCPUs (AMD EPYC).", "Our DFT code, r²SCAN single point (20 atoms, 100 k-points): 16 s on 16 vCPUs (AMD EPYC).", "Our DFT code, r²SCAN single point with band energies, 3 runs (20 atoms, 24 k-points): from 8 s (bands at 15 k-points) to 13 s (bands at 70 k-points) on 16 vCPUs (AMD EPYC), summing to 33 s.", "Our DFT code, HSE06 single point with band energies (20 atoms, 24 k-points, bands at 3 k-points): 2.0 min on 32 vCPUs (Intel Xeon).", "Our DFT code, r²SCAN single point with band energies (20 atoms, 50 k-points, bands at 4 k-points): 13 s on 16 vCPUs (Intel Xeon).", "Our DFT code, r²SCAN DFPT Γ-point phonons, permittivity and Born charges with their ground state (20 atoms, 36 k-points, further k-points of its own for the field's response): 4.0 min on 16 vCPUs (Intel Xeon).", "pydefect, finite-size charge corrections, 19 runs: 2 to 4 s each on 4 vCPUs, summing to 46 s.", "Its runs, timed or not, include those on the perfect crystal, and the semilocal search for the defect's structures."]}}